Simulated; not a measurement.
{"formula": "ScAu6Zn5", "space_group": "Cmmm", "property": "Mössbauer parameters", "of": {"nucleus": "197Au"}, "method": {"name": "r²SCAN", "program": "dft", "known_error": "Those of linear gold(I) were 11 to 38% too small, and those of square-planar gold(III) up to 1.9 mm/s off, most of all where the measured one is near zero."}, "notes": ["Spin–orbit coupling is left out, which can move the gradients at and beside Au. In our tests it moved some heavy elements' by next to nothing, and Bi's in Bi₂Se₃ by over half.", "The line was fitted to shifts from −1.47 to +2.45 mm/s, so one outside that range may be further off."], "caution": "Some of these results are doubtful; see the notes after them.", "values": {"sites": {"Au1": {"isomer_shift_mm_per_s": null, "quadrupole_splitting_mm_per_s": -0.54, "Vzz_1e21_V_per_m2": -4.88, "asymmetry": 0.52, "Vzz_axis": "along c"}, "Au2": {"isomer_shift_mm_per_s": null, "quadrupole_splitting_mm_per_s": 0.17, "Vzz_1e21_V_per_m2": 1.53, "asymmetry": 0.52, "Vzz_axis": "at 23° to its shortest bond (to Zn)"}}}, "structure": {"cell": {"a": 4.562, "b": 13.59, "c": 6.289}, "sites": [["Sc", "2a", 0, 0, 0], ["Au", "4l", 0, 0.5, 0.2602], ["Au", "8n", 0, 0.1732, 0.2532], ["Zn", "2d", 0, 0, 0.5], ["Zn", "4i", 0, 0.3383, 0], ["Zn", "4j", 0, 0.3377, 0.5]], "relaxed_in": "r²SCAN", "starting_structure": "a calculated one from the Alexandria database"}, "ground_state": {"method": "r²SCAN", "program": "dft", "energy_above_hull_meV_per_atom": 41, "magnetic_order": "none"}, "notes_on_the_results": {"notes": ["The parameters are for atoms at rest. Velocities are for the γ ray of 77.3 keV. The splitting has the sign of eQVzz, for the ground level's tabulated quadrupole moment Q of +547 mb (Stone, IAEA, INDC(NDS)-0833, 2021). A site's number counts its element's sites in the structure's order.", "At Au1 the isomer shift comes out as +3.67 mm/s.", "At Au1, a coarser mesh of k-points changes the quadrupole splitting by 0.05 mm/s.", "At Au2 the isomer shift comes out as +2.63 mm/s.", "At Au2, a coarser mesh of k-points changes the quadrupole splitting by 0.01 mm/s.", "By Löwdin's projections in the DFT code, Au1's d orbitals hold 9.72 electrons, and dxy + dx²−y² − (dxz + dyz)/2 − dz² is 0.00, with z along the axis of Vzz; Au2's d orbitals hold 9.76 electrons, and dxy + dx²−y² − (dxz + dyz)/2 − dz² is +0.02, with z along the axis of Vzz. These counts move charge from anions to cations, so they compare only between sites with like neighbours, and to about 0.03 electron. A positive imbalance makes Vzz more positive, but uneven p orbitals, which aren't counted, often outweigh it.", "The isomer shift is against a source in Pt, from the density at the nucleus by a straight line that is fitted to the measured shifts of 12 sites. It misses those by nearly a fifth of their range, so the shift isn't given as a value."]}, "run_times": {"this_property": ["r²SCAN single point with electric field gradients (12 atoms, 960 k-points): 70 s on 4 vCPUs (Intel Xeon).", "r²SCAN single point with electric field gradients on a coarser k-mesh as a check (12 atoms, 480 k-points): 40 s on 4 vCPUs (Intel Xeon).", "r²SCAN single point (12 atoms, 432 k-points): 93 s on 4 vCPUs (Intel Xeon).", "Together these used 14 vCPU-minutes."]}}